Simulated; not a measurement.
{"formula": "BaEu2ZnO5", "space_group": "Pnma", "property": "a calculation that gave no result", "of": "the electronic and static permittivities, Born charges and optical vibrations at Γ", "method": {"name": "the dielectric response, starting from the crystal as relaxed in HSEsol", "program": "our DFT code", "in_general": "Perturbation theory gives the electronic permittivity and, except in most magnets, the Born charges. Where it can't take the ground state's functional, another stands in. Harmonic vibrations give the ions' part. Against measurements, r²SCAN's electronic permittivity was typically 5% off (HSE06's 2%), at worst 31% high or 66% low, and the top frequency 3%. Across 120 crystals, r²SCAN's static permittivity was typically 4% off below 20, and 21% above. Our DFT code gives the electrons' response and force constants. A repeat uses VASP. Our own scripts take slopes where runs give only forces or Berry phases, impose symmetry and sum rules, find the modes, and apply Gonze and Lee's formulas."}, "notes": ["Its times may leave out other runs that it had begun."], "structure": {"cell": {"a": 12.387, "b": 5.717, "c": 7.114}, "sites": [["Ba", "4c", 0.0997, 0.25, 0.0744], ["Eu", "4c", 0.2086, 0.25, 0.618], ["Eu", "4c", 0.4259, 0.25, 0.8969], ["Zn", "4c", 0.3502, 0.25, 0.3073], ["O", "4c", 0.4018, 0.25, 0.5677], ["O", "8d", 0.0657, 0.5048, 0.6674], ["O", "8d", 0.2249, 0.0037, 0.354]], "relaxed_in": "HSEsol", "starting_structure": "a measured one from the Crystallography Open Database"}, "notes_on_the_results": {"notes": ["It was stopped before it finished."]}, "run_times": {"this_calculation": ["Our DFT code, HSEsol DFPT Γ-point phonons with their ground state, unfinished (72 atoms, 4 k-points, spin-polarised): 15 h on 32 vCPUs (Intel Xeon).", "Our DFT code, HSEsol single point, unfinished (72 atoms, 12 k-points, spin-polarised): 20 h on 16 vCPUs (AMD EPYC).", "Together these used 800 vCPU-hours."]}}